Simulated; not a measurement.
{"formula": "VMn2Co3", "space_group": "Cmmm", "property": "plasma frequency and Fermi velocity", "method": {"name": "r²SCAN", "program": "The DFT code and BoltzTraP2 26.3.1", "known_error": "In our tests on 28 metals, its plasma frequencies missed the measured ones by 13% in the median and were mostly too high, most of all in the magnets Fe and FeSn, at 1.7 and 2.6 times the measured."}, "notes": ["BoltzTraP2 interpolated the bands from 630 irreducible k-points. The sums over the Fermi surface are at 300 K, without spin–orbit coupling. The plasma frequency is Drude's, unscreened. All electrons are taken to have one mean free path λ, which isn't calculated. Correlations that make electrons heavier are left out.", "These are the figures of the magnetic order that is given, and can change much with that order.", "The remaining notes are on the crystal's structure and ground state.", "r²SCAN can give a metal moments that are too large, or that the real one lacks, and can choose the wrong order.", "r²SCAN's large moments on Mn made several metals' volumes over 5% too large in our tests."], "structure": {"cell": {"a": 4.068, "b": 12.189, "c": 5.756}, "sites": [["V", "4i", 0, 0.337, 0], ["Mn", "2a", 0, 0, 0], ["Mn", "2d", 0, 0, 0.5], ["Mn", "4j", 0, 0.333, 0.5], ["Co", "4l", 0, 0.5, 0.2455], ["Co", "8n", 0, 0.1694, 0.241]], "relaxed_in": "r²SCAN", "starting_structure": "a calculated one from the Alexandria database"}, "values": {"plasma_frequency_eV": 2.47, "rms_fermi_velocity_1e5_m_per_s": 2.74, "resistivity_times_mean_free_path_1e-16_ohm_m2": 24.1, "lowest_plasma_frequency_eV": 2.38, "highest_plasma_frequency_eV": 2.61, "resistivity_times_mean_free_path_along_best_axis_1e-16_ohm_m2": 21.5, "resistivity_times_mean_free_path_along_worst_axis_1e-16_ohm_m2": 27.1, "spin_polarisation_of_current_percent": 64}, "ground_state": {"method": "r²SCAN", "program": "dft", "energy_above_hull_meV_per_atom": 0, "magnetic_order": "ferrimagnetic"}, "notes_on_the_results": {"notes": ["The plasma frequency is 2.61 eV along a, 2.43 along c and 2.38 along b, with a root mean square of 2.47.", "The resistivity times λ is 21.5 × 10⁻¹⁶ Ω m² along a, 24.3 along b and 27.1 along c, with a harmonic mean of 24.1.", "The mean plasma frequency is 2.24 eV for the majority spin and 1.05 eV for the minority spin, which add in squares. In these sums the two spins have 0.32 and 0.05 states per eV and atom, with root-mean-square velocities of 2.67 and 3.12 × 10⁵ m/s. With one relaxation time, the current's spin polarisation is 64%, in favour of the majority spin."]}, "run_times": {"this_property": ["r²SCAN single point with band energies, 6 runs (12 atoms, 576 k-points, spin-polarised): from 26 s (bands at 261 k-points) to 49 s (bands at 315 k-points) on 16 vCPUs (AMD EPYC), summing to 3.7 min.", "BoltzTraP2, band interpolation and Boltzmann transport, 3 runs (12 atoms, 13 bands): from 4 s (102 irreducible k-points) to 6 s (630 irreducible k-points) on 4 vCPUs (Intel Xeon), summing to 16 s.", "Together these used 61 vCPU-minutes."]}}